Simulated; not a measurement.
{"material": "Hf₂Ga on GaN(000-1)", "family": "contacts to nitride semiconductors", "design": {"semiconductor": "GaN", "face": "(000-1)", "contact": "Hf2Ga"}, "name": "Hf₂Ga on GaN(000-1)", "semiconductor": "GaN", "semiconductor_face": "(000-1)", "contact": "Hf2Ga", "contact_structure": "relaxed from COD 1524524", "contact_space_group": "I4/mcm", "spin": "none, so any magnetic order is left out", "terminating_element": null, "segregated_element": null, "method": "Periodic cells of alternating semiconductor and contact, each with two interfaces and its own orientation of the contact, which takes the strain. The learned potential PET-MAD chose each cell's endings and arrangement. Our DFT code then relaxed all but the semiconductor's middle in r²SCAN (PAW, 480 eV). A barrier joins r²SCAN's Fermi level to the bulk's HSE06 band edges through the electrostatic potential in that middle, with spin–orbit coupling in the valence edge. It is the named face's, and the interface energy is the mean of that face's and the opposite one's. The interface energy is against the bulk semiconductor and the strained contact, whose strain energy is the learned potential's, at the chemical potentials given, which are in the middle of any range that is left free, and against the pure element for any added atoms. That with no reservoir has each cell at the potentials that favour it least, of those that the two crystals allow. A relaxation has settled once its forces are under 0.12 eV/Å and the next step promises under 0.03 eV, or once they are under 0.35 eV/Å and two steps have gained under 0.03 eV.", "check_against_measurements": {"summary": "This method failed its comparison with measurements on such contacts. Against published electron barriers of 13 contacts on GaN and AlN, it was 1.16 eV off (root mean square), though studies of n-type and p-type layers differ by more than that among themselves. Within one study, the difference between two contacts was 1.00 eV off, which is worse than the 0.42 eV of predicting none. AlGaN₂, BN, most compounds and interface energies are unchecked. That comparison came before the search was made to favour stoichiometric faces, and a rerun of most of its cases was still worse than predicting none. The calculated gaps of GaN and AlN are 3.15 and 5.61 eV, against a measured 3.43 (Liu et al., MRS Proceedings) and 6.02 (Physical Review B 82, 075208, 2010). So these values are this method's, and aren't known to be a real contact's.", "properties": {}}, "notes": ["on this polar face the barrier is rough, as the potential's slope in the semiconductor's middle is followed in a straight line to the face", "every interface is clean and at 0 K; the search lets the outer 3 to 4 Å of each crystal mix, which for a reactive metal can take up most or all of the contact, as that may be only 11 Å thick", "the search is short and can miss the lowest arrangement, and the barriers have no image lowering or band bending", "the k-mesh is shifted to leave out the zone's centre, so states at a band's very edge aren't sampled; a negative barrier means that the Fermi level lies in the band, and its size is rough", "VASP supplied the band edges' small steps from the k-mesh to the true extrema, and the spin–orbit shift", "in choosing the cells, any more or less N than a stoichiometric face has was priced at whichever end of the semiconductor's range of chemical potentials favours it least", "the search could add or remove outer atoms, so the element that meets the contact needn't be the one that usually ends this face"], "caution": "Some of these results are doubtful; see the notes after them.", "electron_barrier_eV": 1.29, "hole_barrier_eV": 1.86, "hse06_band_gap_eV": 3.15, "interface_energy_J_per_m2": -2.78, "interface_energy_with_no_reservoir_J_per_m2": -1.5, "values_are": "means over the cells", "cells_without_a_result": 0, "barrier_standard_error_eV": 0.27, "barrier_standard_error_is": "from the 0.27 eV by which such a contact's cells usually scatter", "chemical_potentials_against_the_elements_eV": {"Ga": -0.65, "N": -0.65, "Hf": -0.37}, "cells": [{"contact_face": "(110)", "contact_strains_percent": [4.8, 1.3], "area_angstrom2": 26.4, "formula": "Ga29Hf17N27", "electron_barrier_eV": 1.29, "hole_barrier_eV": 1.86, "interface_energy_J_per_m2": -2.78, "rough_electron_barrier_at_the_opposite_face_eV": 1.21, "depth_of_the_deepest_atom_whose_bonding_differs_from_the_bulks_angstrom": 5.2, "k_mesh": [6, 6, 1], "largest_force_eV_per_angstrom": 0.166, "relaxation_settled": true, "thickest_mixed_layer_angstrom": 1.5, "contact_atoms": 23, "contact_atoms_over_3.6_angstrom_from_the_semiconductors": 10, "structure_from_the_learned_potential": {"lattice_angstrom": [[4.783, 2.761, 0.0], [-4.783, 2.761, 0.0], [3.903, -0.385, 39.473]], "species": ["Hf", "Ga", "Ga", "Hf", "Hf", "Hf", "N", "N", "N", "Hf", "Hf", "N", "N", "N", "Ga", "Ga", "Ga", "Ga", "Ga", "Ga", "N", "N", "N", "Ga", "Ga", "Ga", "N", "N", "N", "Ga", "Ga", "Ga", "N", "N", "N", "Ga", "Ga", "Ga", "N", "N", "N", "Ga", "Ga", "Ga", "N", "N", "N", "Ga", "Ga", "Ga", "N", "N", "N", "Ga", "Ga", "Hf", "N", "N", "N", "Hf", "Hf", "Hf", "Ga", "Ga", "Hf", "Hf", "Hf", "Hf", "Ga", "Ga", "Hf", "Hf", "Hf"], "cartesian_positions_angstrom": [[0.786, 3.299, -15.72], [-3.811, 3.309, -15.042], [-1.512, 1.736, -14.998], [-1.501, 4.59, -13.352], [0.176, 1.851, -12.796], [-3.133, 1.936, -12.796], [-0.102, 5.47, -11.74], [-1.465, 2.725, -11.711], [1.629, 2.896, -11.692], [3.192, 3.656, -10.394], [-0.044, 3.705, -10.384], [1.594, 4.474, -9.056], [-0.118, 1.919, -9.055], [3.303, 1.917, -9.059], [-1.695, 2.806, -8.046], [1.58, 2.667, -8.047], [0.1, 0.066, -8.046], [-1.604, 2.767, -5.536], [0.013, 0.006, -5.534], [1.596, 2.746, -5.536], [-3.188, 3.68, -4.857], [3.189, 3.68, -4.888], [0.0, 3.68, -4.888], [-3.188, 3.682, -2.917], [3.188, 3.682, -2.917], [0.0, 3.682, -2.917], [-1.594, 2.761, -2.277], [0.0, 0.0, -2.277], [1.594, 2.761, -2.277], [-1.594, 2.761, -0.32], [0.0, 0.0, -0.32], [1.594, 2.761, -0.32], [-3.188, 3.682, 0.32], [3.188, 3.682, 0.32], [0.0, 3.682, 0.32], [-3.188, 3.682, 2.277], [3.188, 3.682, 2.277], [0.0, 3.682, 2.277], [-1.594, 2.761, 2.917], [0.0, 0.0, 2.917], [1.594, 2.761, 2.917], [-1.593, 2.764, 4.876], [0.001, 0.004, 4.849], [1.597, 2.765, 4.876], [-3.199, 3.678, 5.504], [3.202, 3.678, 5.508], [0.001, 3.698, 5.503], [-0.002, 3.752, 7.454], [-1.537, 0.891, 7.464], [1.538, 0.893, 7.456], [-1.595, 2.766, 7.997], [1.591, 2.766, 7.994], [0.003, 0.002, 8.263], [-1.599, 2.773, 9.904], [1.547, 2.771, 9.9], [-4.599, 2.751, 11.002], [-1.177, 4.759, 12.439], [0.146, 1.522, 12.453], [-3.324, 2.006, 12.524], [1.742, 2.765, 12.784], [-1.448, 2.759, 12.795], [-4.684, 2.786, 14.036], [-2.363, 4.138, 15.292], [0.096, 2.877, 15.292], [-2.202, 1.357, 16.048], [-0.718, 4.319, 17.583], [0.763, 1.36, 17.581], [-2.333, 1.436, 19.023], [0.057, 2.834, 19.865], [2.434, 1.43, 19.862], [0.035, 0.072, 20.751], [1.718, 2.882, 22.146], [-1.577, 2.724, 22.142]]}, "structure_relaxed_in_r2scan": {"lattice_angstrom": [[4.783, 2.761, 0.0], [-4.783, 2.761, 0.0], [3.87, -0.415, 39.319]], "species": ["Hf", "Ga", "Ga", "Hf", "Hf", "Hf", "N", "N", "N", "Hf", "Hf", "N", "N", "N", "Ga", "Ga", "Ga", "Ga", "Ga", "Ga", "N", "N", "N", "Ga", "Ga", "Ga", "N", "N", "N", "Ga", "Ga", "Ga", "N", "N", "N", "Ga", "Ga", "Ga", "N", "N", "N", "Ga", "Ga", "Ga", "N", "N", "N", "Ga", "Ga", "Ga", "N", "N", "N", "Ga", "Ga", "Hf", "N", "N", "N", "Hf", "Hf", "Hf", "Ga", "Ga", "Hf", "Hf", "Hf", "Hf", "Ga", "Ga", "Hf", "Hf", "Hf"], "cartesian_positions_angstrom": [[0.844, 3.312, -15.726], [-3.801, 3.313, -15.064], [-1.472, 1.791, -15.001], [-1.466, 4.604, -13.449], [0.185, 1.853, -12.813], [-3.111, 1.926, -12.823], [-0.114, 5.458, -11.77], [-1.436, 2.684, -11.695], [1.618, 2.921, -11.668], [3.195, 3.647, -10.389], [-0.047, 3.703, -10.39], [1.593, 4.464, -9.029], [-0.119, 1.908, -9.023], [3.305, 1.906, -9.043], [-1.684, 2.788, -8.025], [1.575, 2.672, -8.028], [0.093, 0.05, -8.025], [-1.606, 2.767, -5.533], [0.009, 0.004, -5.533], [1.594, 2.746, -5.537], [-3.19, 3.68, -4.854], [3.187, 3.681, -4.881], [-0.0, 3.68, -4.881], [-3.188, 3.682, -2.917], [3.188, 3.682, -2.917], [0.0, 3.682, -2.917], [-1.594, 2.761, -2.277], [0.0, 0.0, -2.277], [1.594, 2.761, -2.277], [-1.594, 2.761, -0.32], [0.0, 0.0, -0.32], [1.594, 2.761, -0.32], [-3.188, 3.682, 0.32], [3.188, 3.682, 0.32], [0.0, 3.682, 0.32], [-3.188, 3.682, 2.277], [3.188, 3.682, 2.277], [0.0, 3.682, 2.277], [-1.594, 2.761, 2.917], [0.0, 0.0, 2.917], [1.594, 2.761, 2.917], [-1.592, 2.768, 4.884], [-0.0, 0.01, 4.849], [1.598, 2.771, 4.884], [-3.202, 3.682, 5.505], [3.206, 3.683, 5.52], [0.002, 3.709, 5.505], [0.005, 3.765, 7.46], [-1.534, 0.905, 7.485], [1.539, 0.903, 7.46], [-1.588, 2.787, 7.997], [1.593, 2.773, 7.998], [0.009, 0.014, 8.315], [-1.645, 2.862, 9.891], [1.522, 2.792, 9.894], [-4.546, 2.658, 10.93], [-1.162, 4.711, 12.346], [0.156, 1.467, 12.338], [-3.308, 1.946, 12.471], [1.752, 2.71, 12.724], [-1.437, 2.708, 12.717], [-4.705, 2.757, 13.972], [-2.363, 4.108, 15.189], [0.081, 2.822, 15.176], [-2.206, 1.324, 15.922], [-0.726, 4.294, 17.428], [0.725, 1.321, 17.438], [-2.346, 1.398, 18.874], [0.028, 2.797, 19.721], [2.417, 1.407, 19.711], [0.038, 0.025, 20.615], [1.704, 2.862, 22.006], [-1.634, 2.719, 22.008]]}}], "notes_on_the_results": {"notes": ["in its cell the two crystals have mixed, so the interface isn't abrupt: the barrier there is that of the mixed layer found, and not of the contact's own crystal and face, and the interface energy includes the heat of that reaction, as far as this thin cell and short search let it go", "the search could add or remove atoms at the chemical potentials given, as if from a reservoir, and the interface energy includes what that gained; had the two crystals been their only source, with pure elements left over, the same cells would give −1.50 J/m², or less if those elements reacted in turn"]}, "run_times": ["structure search with the learned potential PET-MAD, 3 runs (73 to 136 atoms): 532 to 813 s each on 16 vCPUs (AMD EPYC).", "r²SCAN relaxation in our DFT code (73 atoms): 201 s on 16 vCPUs (AMD EPYC).", "r²SCAN single point in our DFT code (73 atoms): 240 s on 16 vCPUs (AMD EPYC)."]}